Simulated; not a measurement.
{"formula": "CdZn3S4", "space_group": "P-43m", "property": "point defect", "of": {"defect": "S vacancy"}, "method": {"name": "DD-RSH-CAM supercell at one k-point, with the atoms held where r²SCAN left them after a search in PBEsol, and corrected for its size", "program": "VASP 6.6.1, with our DFT code for the band gap and the permittivities, and pydefect 0.10.1 for the correction", "known_error": "Seven anion vacancies' levels were 0.2 eV from measured ones on average."}, "notes": ["Only the nearest neighbours are listed, so longer bonds may be left out.", "The remaining notes are on the crystal's structure and ground state.", "The gap in r²SCAN is typically 20 to 30% too narrow, by our tests."], "caution": "Some of these results are doubtful; see the notes after them.", "structure": {"cell": {"a": 5.511}, "sites": [["Cd", "1a", 0, 0, 0], ["Zn", "3c", 0, 0.5, 0.5], ["S", "4e", 0.2625, 0.2625, 0.2625]], "relaxed_in": "r²SCAN", "starting_structure": "a calculated one from the Materials Project"}, "values": {"host_band_gap_eV": 3.6, "stable_charges": [2, 0, -1, -2], "transition_levels": [{"charges": "+2/0", "above_valence_band_eV": 1.85, "below_conduction_band_eV": 1.75}, {"charges": "0/-1", "above_valence_band_eV": 3.44, "below_conduction_band_eV": 0.16}, {"charges": "-1/-2", "above_valence_band_eV": 3.59, "below_conduction_band_eV": 0.01}]}, "ground_state": {"method": "r²SCAN", "program": "our DFT code", "energy_above_hull_meV_per_atom": 18, "magnetic_order": "none"}, "notes_on_the_results": {"notes": ["Charges from +2 to −4 were calculated, in a supercell of 48 atoms whose images lie 9.5 Å apart. There, at one mean-value k-point, away from Γ, VASP relaxed 19 defect structures with PBEsol, and then, with r²SCAN, the best at each charge that the defect held. A relaxation stops, often at its first step in the second functional, once it is predicted to gain under 4 meV more in the first or 8 meV in the second, and that gain is counted. One that runs out of steps may have up to 50 meV left. The size correction (after Kumagai and Oba) uses a static permittivity of 8.8.", "VASP then ran DD-RSH-CAM on five of the defect's structures and on the perfect cell, with the atoms held. Those are the states that were stable in r²SCAN or might become so, and the hybrid hasn't tested any other charge. The valence-band top is the perfect cell's highest level, moved by r²SCAN's step from its k-point to the true top, and the gap of 3.6 eV is DD-RSH-CAM's by our DFT code. DD-RSH-CAM's share of exact exchange falls from 100% at short range to 18% at long range, which is the inverse of the crystal's electronic permittivity, and is half way between at 0.4 Å.", "As the Fermi level rises through the gap, the defect's charge goes from +2 to 0, then −1, then −2. (+2/0) lies 1.85 eV above the valence-band top and 1.75 eV below the conduction-band bottom. It takes more than one electron at once (negative U), and there the charge +1 lies 0.28 eV higher. (0/−1) lies 3.44 eV above the valence-band top and 0.16 eV below the conduction-band bottom. (−1/−2) lies 3.59 eV above the valence-band top and 0.01 eV below the conduction-band bottom.", "Counting from the valence-band top, the study from r²SCAN's energies, in HSE06's gap of 2.9 eV, has (+2/0) at 1.45 eV; (0/−2) at 2.89 eV. That puts (+2/0) 1.49 eV and (0/−2) 0.05 eV below HSE06's conduction-band bottom.", "At a charge of +2, its 3 nearest Zn (at first 2.35 Å away) move about 0.6 Å outwards, and its nearest Cd (at first 2.51 Å away) moves about 0.45 Å outwards. At a charge of 0, one Cd atom nearby moves 1.0 Å towards the site, and then has 3 S at 2.75 to 2.79 Å and 2 Zn at 2.96 Å. At a charge of −1, with one unpaired electron and 61% of the atoms' spin on three Zn and one Cd, one Cd atom nearby moves 1.0 Å towards the site, and then has 3 S at 2.73 to 2.85 Å and 3 Zn at 2.83 to 2.94 Å. At a charge of −2, one Cd atom nearby moves 1.1 Å towards the site, and then has 3 Zn at 2.59 to 3.09 Å and 3 S at 2.73 to 2.97 Å.", "That near the conduction-band bottom, and at so high a charge, (−1/−2) may not lie in the gap at all, given the error of the correction for the cell's size.", "The charge −1 is stable by only 0.07 eV, which is within this method's error, so it may not be stable at all."]}, "run_times": {"this_property": ["Our DFT code, r²SCAN DFPT permittivity and Born charges with their ground state (8 atoms, 5×5×5 k-mesh, further k-points of its own for the field's response): 21 s on 4 vCPUs (AMD EPYC).", "Our DFT code, RPA@r²SCAN dielectric matrix at one q-point with its ground state (8 atoms, 4 k-points, 698 empty bands, 150 eV screening cutoff): 5 s on 16 vCPUs (AMD EPYC).", "Our DFT code, DD-RSH-CAM single point (8 atoms, 54 k-points): 13 s on 16 vCPUs (AMD EPYC).", "Our DFT code, DD-RSH-CAM's screened stand-in single point with band energies (8 atoms, 54 k-points, bands at 1 k-point): 24 s on 16 vCPUs (Intel Xeon).", "Our DFT code, r²SCAN single point (8 atoms, 54 k-points): 9 s on 4 vCPUs (Intel Xeon).", "Our DFT code, HSE06 single point with band energies (8 atoms, 54 k-points, bands at 1 k-point): 18 s on 16 vCPUs (AMD EPYC).", "Our DFT code, r²SCAN single point with band energies (8 atoms, 108 k-points, bands at 4 k-points): 9 s on 4 vCPUs (AMD EPYC).", "Our DFT code, r²SCAN DFPT Γ-point phonons, permittivity and Born charges with their ground state (8 atoms, 5×5×5 k-mesh, further k-points of its own for the field's response): 16 s on 16 vCPUs (AMD EPYC).", "pydefect, finite-size charge corrections, 26 runs: 2 to 4 s each on 4 vCPUs, summing to 59 s.", "Its runs, timed or not, include those on the perfect crystal, and the semilocal search for the defect's structures."]}}